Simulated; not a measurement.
{"formula": "MnBr2", "space_group": "P-3m1", "property": "relaxed structure and ground state", "method": {"name": "PBE", "program": "VASP 6.6.1", "in_general": "The crystal is relaxed with density functional theory in VASP, a plane-wave PAW code, using PBE, a GGA functional, with spin. DFT starts from a learned potential's guess (PET-MAD or PET-OMat) where that lies near the starting structure, and from the starting structure too where the guess goes far. A few collinear magnetic orders are tried wherever a moment survives, and the relaxation keeps the starting symmetry unless such an order lowers it. All this is at 0 K, for perfectly ordered crystals, without zero-point energy, spin–orbit coupling, a Hubbard U or long-range dispersion forces. VASP gives the energies, forces and stresses, and our own optimiser moves the atoms and the cell, with the stress corrected for the finite cutoff."}, "caution": "Some of these results are doubtful; see the notes after them.", "structure": {"cell": {"a": 3.876, "c": 7.239}, "sites": [["Mn", "1a", 0, 0, 0], ["Br", "2d", "1/3", "2/3", 0.2084]], "relaxed_in": "PBE", "starting_structure": "a calculated one from the Materials Project", "before_relaxation": {"space_group": "P-3m1", "cell": {"a": 3.871, "c": 6.483}, "sites": [["Mn", "1a", 0, 0, 0], ["Br", "2d", "1/3", "2/3", 0.2321]]}}, "values": {"volume_Å3_per_atom": 31.4, "density_g_per_cm3": 3.79, "formation_energy_eV_per_atom": -0.792, "band_gap_eV": 2.03, "least_direct_gap_eV": 2.05, "magnetic_order": "antiferromagnetic", "net_spin_moment_μB_per_formula_unit": 0.0, "largest_atomic_spin_moment_μB": 4.4}, "notes_on_the_results": {"notes": ["Relaxed MnBr₂: space group P-3m1, 3 atoms in the primitive cell, 31.40 Å³ per atom, 3.79 g/cm³", "Neighbours: Mn has 6 Br at 2.70 Å [MnBr₆ octahedron]. Br has 3 Mn at 2.70 Å. The shortest Mn–Mn distance is 3.88 Å.", "The strongest bonds, judged by their lengths, form layers, and the shortest contact between those is Br–Br at 4.78 Å.", "DFT ends in this structure both from the starting structure and from a learned potential's guess.", "Formation energy: −0.792 eV per atom, from α-Mn (space group I-43m, taken as ferrimagnetic, unlike the real metal) and solid Br₂ (space group Cmce).", "Magnetism: antiferromagnetic, with no net moment. Spins are opposed in 2/3 of the Mn–Mn pairs at 3.88 Å. The spins form (110) layers 1.9 Å apart, two up and two down. The moments within atomic spheres, whose radii are about 0.4 of each atom's shortest bond and so grow with it, are Mn ±4.40, Br ±0.03 μB.", "This is the lowest state found from ten collinear starts. On the structure relaxed from parallel spins, rougher runs with fewer k-points give the states these energies in meV per Mn, by the share of Mn–Mn pairs that are opposed: this order (2/3 at 3.89 Å, 1/3 at 6.74 Å and none at 7.22 Å), −15.6; 2/3 at 3.89 Å, 1/3 at 6.74 Å and all at 7.22 Å, −15.3; 2/3 at 3.89 Å, 2/3 at 6.74 Å and none at 7.22 Å, −13.9; 2/3 at 3.89 Å, 2/3 at 6.74 Å and all at 7.22 Å, −13.6; parallel, 0. With each relaxed and with the full k-points, this state lies 16.5 meV per Mn below parallel spins. The list leaves out further states, from −0.5 up.", "By our own fit to the orders' energies, the Mn–Mn pairs at 3.89 Å favour opposed spins, yet this order has 1/3 of them parallel. So a non-collinear order, which this search leaves out, is likely to be lower.", "This order shifts atoms by up to 0.02 Å, which is averaged out in the structure above.", "Band gap (PBE): 2.03 eV, indirect. The least direct gap is 2.05 eV. That is in the zone of the magnetic cell, which is 4 times as large as the crystal's primitive cell and folds its bands."]}, "run_times": {"this_calculation": ["VASP, PBE single point, 16 runs (spin-polarised, light settings): from 10 s (3 atoms, 75 k-points) to 1.9 min (12 atoms, 36 k-points) on 16 vCPUs, summing to 8.3 min.", "The learned potential PET-OMat, finite-difference Hessian to precondition DFT's relaxation, 9 runs: from 8 s (3 atoms) to 12 s (6 atoms) on 4 vCPUs (Intel Xeon), summing to 84 s.", "VASP, PBE relaxation, 9 runs (spin-polarised): from 57 s (3 atoms, 36 k-points, 4 steps) to 13 min (12 atoms, 64 k-points, 4 steps) on 16 vCPUs, summing to 27 min.", "VASP, PBE single point with band energies (12 atoms, 64 k-points, bands at 168 k-points, spin-polarised): 11 min on 16 vCPUs (AMD EPYC).", "Together these used 13 vCPU-hours."]}}